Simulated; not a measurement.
{"what": "Modifying a surface, as before an etch: Se replaced by S, on a monolayer of MoSe₂", "coverage": "4 exchanges in the cell, which is 2.6 per nm², or 1/4 for each (1×1) cell of the unreconstructed face", "series": "The coverage changes, through 1, 4, 8, 12 and 16 in the cell.", "method": "Plane-wave PAW DFT in our DFT code, with a smooth cutoff centred on 570 eV, a Γ-centred 3×3 mesh, a dipole correction, and Gaussian smearing of 0.02 eV, extrapolated to zero. Slabs and gases were relaxed in r²SCAN+rVV10. RPBE, rev-vdW-DF2 and HSE06 are single points on the r²SCAN+rVV10 structures and lattice, and of those only rev-vdW-DF2 has dispersion. The cell keeps the untreated lattice, so a modified layer can be strained. Energies have no zero-point, thermal or spin–orbit terms, and none is a barrier. Each slab's energy had a search for lower electronic states, spin-polarised ones included (a lighter one in HSE06). Each gas is the lowest of a few shapes, in each functional's own lowest spin, which needn't be the measured ground state.", "starting_surface": "Mo₁₆Se₃₂, over 151.4 Å². The sheet has the bulk crystal's lattice, and its lowest plane of atoms is held.", "search": "Basin hopping with short anneals, on the learned potential PET-MAD-S (1.6), which has no spin, tried 7,430 structures, with the added atoms on the surface, in its bonds and beneath it. The lowest structures on like materials were also tried here, first on a learned potential. The surface's own atoms could move, but none was added or lost beyond the exchange, which fixes only the net composition. A structure didn't count if a molecule had come off, if two like added atoms had bonded, if one lay among the held atoms, or if it stood over 6 Å above the starting top. DFT calculated 3 of them and relaxed 3, with PET-MAD-S choosing the optimiser's steps. The lowest in this cell needn't be the real surface's form, nor one that it can reach.", "known_errors": "This surface's values haven't been checked against measurements. On elemental metals, r²SCAN+rVV10 overbound 14 measured adatoms by a mean 12% of their bonds (0.41 eV), and RPBE erred by 5%. Against nine measured enthalpies of reactions among main-group gases, the bare electronic energies were off by a mean 2% (0.16 eV) in r²SCAN+rVV10, 8% in RPBE, 5% in rev-vdW-DF2 and 2% in HSE06. Against four of tungsten's fluorides, which also lack spin–orbit coupling, r²SCAN+rVV10 overbound by a mean 7% (0.9 eV). Removal energies haven't been checked against measurements, and aren't etch rates. They can jump by several eV between coverages, with how well the hole heals. Of about 1,600 whose remaining atoms another calculation also reached, a fifth were over 10% lower with the rest in its lowest known form. RPBE's removal energies can be far below the others'. In one test each on Si, TiN and HfO₂, relaxing the slabs in RPBE at its own volume raised them by 1, 5 and 19% (up to 0.65 eV), which closed under a fifth of that difference. A second search, twice as hard and from another seed, ended over 0.05 eV a cell above or below the first in 3 of 78 plain overlayers, and in 33 of 76 rebuilt layers. Those 33 differed by a median 3% of the mean reaction energy (0.04 eV), and four by over 10%. On the same structures and one k-point, VASP differed from our DFT code by a mean 0.7% in both 173 reaction energies (0.01 eV) and 100 removal energies (0.03 eV).", "lowest_structure_in_r²SCAN+rVV10": "The added atoms lie on the surface, and break none of its back bonds.", "reaction_energies_eV (negative is downhill)": [{"reaction": "Se(surface) + H₂S(g) → S(surface) + H₂Se(g)", "mean_from_the_starting_surface": {"r²SCAN+rVV10": 0.15, "RPBE": 0.09, "rev-vdW-DF2": 0.12, "HSE06": 0.18}, "methods_on_its_sign": "they agree", "mean_from_1_to_4_in_the_cell": {"r²SCAN+rVV10": 0.15, "RPBE": 0.1, "rev-vdW-DF2": 0.12, "HSE06": 0.18}}, {"reaction": "Se(surface) + 1/2 S₂(g) → S(surface) + 1/2 Se₂(g)", "mean_from_the_starting_surface": {"r²SCAN+rVV10": -0.24, "RPBE": -0.34, "rev-vdW-DF2": -0.29, "HSE06": -0.24}, "methods_on_its_sign": "they agree"}], "taking_off_an_atom": {"about": "The energy to take one atom of the surface into the gas, alone or with ligands from within 5 Å. PET-MAD-S ranked up to 12 unlike atoms that have enough within that reach, mostly with only their own and the nearest others, and DFT relaxed what the easiest of those left behind. That had no further search, so each value is an upper bound on its reaction's energy in this cell. A lone atom was taken from a modified site. Bonds and moves are net changes, since a like atom can drop into the hole. Only these products were tried.", "from_the_starting_surface": [{"leaves_as": "Se(g)", "its_unpaired_electrons_in_r²SCAN+rVV10": 2, "energy_eV": {"r²SCAN+rVV10": 5.69, "RPBE": 4.64, "rev-vdW-DF2": 5.6, "HSE06": 5.48}, "methods_on_the_sign": "they agree", "bonds_cut": {"Mo–Se": 3}, "atoms_tried": 1, "largest_move_of_the_rest_Å": 0.07}]}, "the_modified_layer": {"about": "All in r²SCAN+rVV10, as means over each group. For the surface's own atoms, two numbers are the values before and after the modification. Bonds are judged by distance. A back bond joins two of the starting surface's atoms, other than H and terminal groups, and counts as broken once it's 25% longer or another atom has gone into it. ICOHP (more negative for a stronger covalent bond, and not a bond energy) and the bond order ICOBI come from our DFT code's own, still provisional projection, and compare only between bonds of the same elements. Bader's charges are left out where their basins are in doubt. Löwdin's depend on the projection, and show only trends.", "added_atoms": [{"atoms": "4 S, bonded to 3 Mo", "height_over_those_Å": 1.49, "Bader_charge_e": -0.73, "Löwdin_charge_e": -0.18, "S–Mo": {"length_Å": 2.411, "ICOHP_eV": -3.44, "ICOBI": 0.65}}], "lowest_and_highest_added_atom_over_the_starting_top_Å": [-0.16, -0.16], "mean_distance_to_the_nearest_like_added_atom_Å": {"S": 5.72}, "the_surface's_atoms": [{"atoms": "12 Mo, bonded to 1 S of the added atoms", "rise_Å": 0.0, "Bader_charge_e": [1.08, 1.13], "change_of_Löwdin_charge_e": 0.03, "back_bonds_an_atom": {"before": 6.0, "kept": 5.0, "lost_in_the_exchange": 1.0}, "kept_back_bonds": {"to": "Se", "length_Å": [2.527, 2.531], "ICOHP_eV": [-3.12, -3.11], "ICOBI": [0.65, 0.651]}}], "broken_back_bonds_in_the_cell": 0}, "levels_eV": {"about": "The edges are the highest filled and lowest empty levels on the mesh, from the vacuum over the top face.", "edges": {"r²SCAN+rVV10": {"before": {"whole_slab": [-5.58, -4.02]}, "after": {"whole_slab": [-5.75, -4.21]}}, "HSE06": {"before": {"whole_slab": [-5.73, -3.82]}, "after": {"whole_slab": [-5.9, -4.03]}}}, "rise_of_the_vacuum_level_over_the_held_atoms'_potential": {"r²SCAN+rVV10": 0.16, "RPBE": 0.16, "rev-vdW-DF2": 0.16, "HSE06": 0.17}}, "other_structures": {"others_that_r²SCAN+rVV10_relaxed_to_within_0.01_to_0.2_eV_a_cell": 2}, "structure": {"about": "Relaxed in r²SCAN+rVV10, in Cartesian Å, and without its 0 deepest atoms.", "cell": [[13.222, 0.0, 0.0], [-6.611, 11.45, 0.0], [0.0, 0.0, 23.0]], "added": ["S 6.61 3.82 5.16", "S 3.31 9.54 5.16", "S -1.65 6.68 5.16", "S 1.65 0.96 5.15"], "others": ["Se 8.27 6.67 5.32", "Se 9.91 3.83 5.32", "Se 1.65 6.69 5.32", "Se 0.00 9.53 5.32", "Se 4.96 6.68 5.32", "Se 8.26 0.96 5.32", "Se 6.61 9.55 5.32", "Se 4.95 0.96 5.32", "Se 3.31 3.81 5.32", "Se -3.30 9.54 5.32", "Se 11.57 0.95 5.32", "Se 0.00 3.82 5.32", "Mo 6.61 1.93 3.66", "Mo -3.29 7.63 3.66", "Mo 3.30 7.65 3.66", "Mo 1.67 10.49 3.66", "Mo 4.97 4.76 3.66", "Mo -1.65 4.79 3.66", "Mo 6.61 7.64 3.66", "Mo 9.92 1.91 3.66", "Mo -4.96 10.51 3.66", "Mo -1.65 10.50 3.66", "Mo 1.65 4.77 3.66", "Mo 0.01 1.90 3.66", "Mo 8.25 4.76 3.66", "Mo -0.01 7.63 3.66", "Mo 4.94 10.49 3.66", "Mo 3.29 1.90 3.66", "Se 8.26 0.96 2.00", "Se 8.26 6.68 2.00", "Se 6.61 3.82 2.00", "Se 4.96 6.68 2.00", "Se -3.30 9.54 2.00", "Se 9.92 3.82 2.00", "Se -1.65 6.68 2.00", "Se 3.31 3.82 2.00", "Se 6.61 9.54 2.00", "Se 4.96 0.96 2.00", "Se 3.30 9.54 2.00", "Se 0.00 9.54 2.00", "Se 11.57 0.95 2.00", "Se 1.65 6.68 2.00", "Se 0.00 3.82 2.00", "Se 1.65 0.95 2.00"]}, "run_times": ["r²SCAN+rVV10 relaxation of the starting surface in our DFT code, with other functionals' single points (48 atoms): 2,055 s on 16 vCPUs (AMD EPYC 9755).", "r²SCAN+rVV10 relaxations of a gas in our DFT code, with other functionals' single points, 5 runs (1 to 3 atoms): 191 to 1,272 s each on 8 vCPUs (AMD EPYC, AMD EPYC 9755).", "relaxations with the treatment undone, on the learned potential PET-MAD-S (1.6): 24 s on 16 vCPUs (AMD EPYC 9755).", "r²SCAN+rVV10 relaxations of the surfaces that products leave behind, in our DFT code, with other functionals' single points (47 atoms): 3,136 s on 16 vCPUs (Intel Xeon Platinum 8488C).", "HSE06 single points in our DFT code, from r²SCAN+rVV10's states, 2 runs (47 to 48 atoms): 50 to 86 s each on one H100.", "basin hopping on the learned potential PET-MAD-S (1.6), 2 runs (48 atoms): 1,670 to 1,787 s each on 16 vCPUs (AMD EPYC 9755).", "r²SCAN+rVV10 relaxations of a coverage's candidates in our DFT code, with other functionals' single points (48 atoms): 2,168 s on 16 vCPUs (AMD EPYC 9755).", "relaxations with a learned potential, and not DFT (48 atoms): 1 s on one shared H100.", "a look for atoms to remove, on the learned potential PET-MAD-S (1.6): 1 s on 16 vCPUs (AMD EPYC 9755)."]}